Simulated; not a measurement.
{"formula": "Co6AlGe", "space_group": "P4/mmm", "property": "magnetic ground state among collinear orders", "method": {"name": "r²SCAN", "program": "dft", "known_error": "On metals of V to Ni other than oxides and halides in our tests, it told rightly whether a magnet has a net moment or is an antiferromagnet in 82 of 96, made strong magnets' net moments 14% too large on average, and gave moments to 13 of 22 that have no magnetic order. Its competing phases and elements may have used any of our builds. Put on one zero, their energies agreed within 0.13 meV per atom in nine of ten, but about one magnetic run in fifty ended in another state."}, "notes": ["The moments are spins alone, and a site's is that within a sphere whose radius is about 0.4 of its atom's shortest bond.", "A label such as Co1 counts that element's sites, in the structure's order.", "Moments that are too large can reverse the polarisation's sign, as they do in iron.", "r²SCAN puts the magnetic metals Cr, Fe and Co too low in energy beside many of their compounds, so one that has been made can seem unstable, most of all where that element is among its competing phases.", "In our tests r²SCAN made most magnetic metals' net moments too large, a few by over half. A weak moment can be several times too large, and even a large one may not be real."], "caution": "Some of these results are doubtful; see the notes after them.", "structure": {"cell": {"a": 3.583, "c": 7.208}, "sites": [["Co", "1a", 0, 0, 0], ["Co", "1b", 0, 0, 0.5], ["Co", "4i", 0, 0.5, 0.2513], ["Al", "1c", 0.5, 0.5, 0], ["Ge", "1d", 0.5, 0.5, 0.5]], "relaxed_in": "r²SCAN", "starting_structure": "a guess, made by putting other elements into another crystal's structure, and relaxing or resizing it with learned potentials"}, "values": {"magnetic_order": "ferromagnetic", "kind_of_order_is_decided_in_this_method": true, "net_moment_μB_per_formula_unit": 9.34, "magnetisation_T": 1.18, "site_moments_μB": {"Co1": 1.68, "Co2": 1.58, "Co3": 1.65, "Al": -0.07, "Ge": -0.03}, "spin_polarisation_at_fermi_level_percent": -34, "list_of_orders": [{"order": "parallel spins", "energy_meV_per_magnetic_atom": 0}, {"order": "spins opposed in none of the Co3–Co3 pairs at 2.53 Å, half of the Co2–Co3 pairs at 2.53 Å, none of the Co1–Co3 pairs at 2.55 Å and half of the Co1–Co2 pairs at 3.60 Å", "energy_meV_per_magnetic_atom": 21}, {"order": "spins opposed in none of the Co3–Co3 pairs at 2.53 Å, none of the Co2–Co3 pairs at 2.53 Å, half of the Co1–Co3 pairs at 2.55 Å and half of the Co1–Co2 pairs at 3.60 Å", "energy_meV_per_magnetic_atom": 36}, {"order": "spins opposed in all of the Co3–Co3 pairs at 2.53 Å, half of the Co2–Co3 pairs at 2.53 Å, half of the Co1–Co3 pairs at 2.55 Å and none of the Co1–Co2 pairs at 3.60 Å", "energy_meV_per_magnetic_atom": 151}]}, "ground_state": {"method": "r²SCAN", "program": "dft", "energy_above_hull_meV_per_atom": 111}, "notes_on_the_results": {"notes": ["By their coarse meshes of k-points, the list's energies can be several meV off.", "The polarisation is averaged over about 0.1 eV, and is negative since it favours the minority spin.", "This is the lowest state found from 17 collinear starts. The list's distances and energies, per Co, are from rougher runs with fewer k-points, on the structure relaxed from parallel spins. With the two compared states relaxed and with the full k-points, the best other state lies 11.3 meV per Co higher. The best other state turns over less often than the simplest orders do, as with two layers up and two down, or unevenly, as with one spin in four. Against parallel spins, the lowest of the simplest lies at +53 meV per Co with the full k-points. The list leaves out further states, from +48 up."]}}